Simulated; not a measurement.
{"formula": "K5NaI6", "space_group": "C2/m", "property": "effective masses", "method": {"name": "r²SCAN+rVV10 without spin–orbit coupling or phonons, as the bare bands' conductivity masses, averaged over each edge's carriers at 300 K", "program": "The DFT code and BoltzTraP2 26.3.1", "known_error": "In our tests against HSE06 with spin–orbit coupling, r²SCAN's mean masses were 8% off for the electrons of 12 semiconductors and 13% off for the holes of nine, which were mostly too light."}, "notes": ["A carrier's mass is the harmonic mean over directions.", "The distance to the next band is the least at one k-point, among the states within 0.1 eV of the edge.", "Spin–orbit coupling on its heavy atoms can change the masses markedly.", "The remaining notes are on the crystal's structure and ground state.", "The gap of a halide in r²SCAN+rVV10 is typically 25 to 35% too narrow, by our tests.", "With spin–orbit coupling a gap in r²SCAN+rVV10 is usually too narrow, so it needn't be nearer the real one than the gap without."], "values": {"electron_mass_mₑ": 0.34, "electron_masses_by_direction_mₑ": {"at 3° from [101]": 0.33, "across that direction": 0.34}, "electron_density_of_states_mass_mₑ": 0.33, "effective_density_of_conduction_states_at_300_K_per_cm3": 4.8e+18, "conduction_bottom_at": "Γ", "distance_to_the_next_conduction_band_eV": 1.26, "hole_mass_mₑ": 2.3, "hole_masses_by_direction_mₑ": {"at 2° from [101]": 2.2, "at 2° from [10−1]": 2.4, "along b": 2.4}, "hole_density_of_states_mass_mₑ": 3.6, "effective_density_of_valence_states_at_300_K_per_cm3": 1.7e+20, "valence_top_at": "Γ", "distance_to_the_next_valence_band_eV": 0.0}, "structure": {"cell": {"a": 8.468, "b": 14.659, "c": 8.459, "beta": 109.53}, "sites": [["K", "2a", 0, 0, 0], ["K", "4g", 0, 0.329, 0], ["K", "4h", 0, 0.1655, 0.5], ["Na", "2d", 0, 0.5, 0.5], ["I", "4i", 0.2627, 0, 0.7432], ["I", "8j", 0.2396, 0.3402, 0.7406]], "relaxed_in": "r²SCAN+rVV10", "starting_structure": "a calculated one from the Alexandria database"}, "ground_state": {"method": "r²SCAN+rVV10", "program": "dft", "energy_above_hull_meV_per_atom": 8, "magnetic_order": "none"}, "run_times": {"this_property": ["r²SCAN+rVV10 single point with band energies, 6 runs (12 atoms, 3×3×3 k-mesh): from 10 s (bands at 19 k-points) to 28 s (bands at 190 k-points) on 16 vCPUs, summing to 1.9 min.", "BoltzTraP2, band interpolation and Boltzmann transport (12 atoms, 12 bands, 481 irreducible k-points): 32 s on 4 vCPUs (AMD EPYC).", "Together these used 32 vCPU-minutes."]}}